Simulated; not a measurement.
{"formula": "Mg3Au2Sn", "space_group": "P4/mmm", "property": "surface energy and work function", "of": {"face": "(1 0 0)", "terminations": ["3 Mg, with Au2Sn at 1.63 Å beneath it as cut", "Au2Sn, with 3 Mg at 1.63 Å beneath it as cut"]}, "method": {"name": "r²SCAN on a slab", "program": "dft", "known_error": "In our r²SCAN tests, work functions were 0.2 eV too low on average and up to 0.7 (37 faces of 16 crystals), and five elements' mean surface energies within 21% of measurement; compounds' are untested."}, "notes": ["The surface stress is rough: in our test on one face of a metal, it went from 0.8 to 1.9 N/m with the mesh and the thickness.", "The slab's two sides differ, so its energy and stress are their means, and any pair of numbers is in the order of the terminations.", "The slab is bare and stoichiometric. A learned potential (PET-OMat) chose its cut and starting positions, from which r²SCAN relaxed it, with its middle held. A reconstruction may have been missed, and no other thickness was tried.", "The values leave out spin–orbit coupling."], "values": {"mean_surface_energy_J_per_m2": 0.99, "work_function_eV": [3.2, 4.5], "mean_tensile_surface_stress_averaged_over_directions_N_per_m": 0.4, "outer_atoms_move_out_from_slab_middle_A": [{"Mg": -0.17}, {"Au": -0.07, "Sn": -0.27}]}, "structure": {"cell": {"a": 3.258, "c": 11.04}, "sites": [["Mg", "1a", 0, 0, 0], ["Mg", "2g", 0, 0, 0.2961], ["Au", "2h", 0.5, 0.5, 0.1483], ["Sn", "1d", 0.5, 0.5, 0.5]], "relaxed_in": "r²SCAN", "starting_structure": "a calculated one, made by putting other elements into a structure from the Materials Project or the Crystallography Open Database and relaxing it with the learned potential PET-OMat", "slab": {"atoms": 30, "thickness_A": 16.3, "surface_cell": {"a": 3.26, "b": 11.04, "gamma": 90.0}}}, "ground_state": {"method": "r²SCAN", "program": "dft", "energy_above_hull_meV_per_atom": 56, "magnetic_order": "none"}, "notes_on_the_results": {"notes": ["The cut breaks 22.2 Mg–Au (2.82 to 2.83 Å), 11.1 Mg–Sn (3.22 Å), 8.3 Mg–Mg (3.26 Å), 5.6 Au–Au (3.26 Å) and 2.8 Sn–Sn (3.26 Å) bonds per nm², for the two new faces together.", "Another cut of this face gives 0.92 J/m².", "Another cut of this face gives 0.91 J/m², as the mean of its two sides."]}, "run_times": {"this_property": ["The learned potential PET-OMat, first guess at the structure, which DFT may not use (6 atoms): 10 s on 4 vCPUs (AMD EPYC).", "The learned potential PET-OMat, screening and relaxations of candidate slabs, 3 runs (at most 112 atoms): from 45 s (1 face) to 2.3 min (14 faces) on 16 vCPUs, summing to 4.0 min.", "r²SCAN relaxation in a fixed cell (6 atoms, 144 k-points, cell with vacuum, 5 steps): 33 s on 4 vCPUs (Intel Xeon).", "r²SCAN relaxation in a fixed cell, 5 runs (cell with vacuum): from 10 s (12 atoms, 72 k-points, 3 steps) to 3.2 min (60 atoms, 24 k-points, 6 steps) on 16 vCPUs, summing to 6.2 min.", "r²SCAN single point, 4 runs (6 atoms): from 27 s (1,734 k-points) to 67 s (1,785 k-points) on 4 vCPUs (Intel Xeon), summing to 2.7 min.", "r²SCAN single point, 7 runs: from 10 s (12 atoms, 918 k-points) to 91 s (30 atoms, 85 k-points, cell with vacuum) on 16 vCPUs, summing to 5.6 min.", "Together these used 4.4 vCPU-hours.", "These runs were for 6 cuts of its faces together."]}}